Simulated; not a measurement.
{"what": "the Si 2p and O 1s XPS lines at a defect", "defect": "a vacancy of O", "place": "3.9 Å into the amorphous SiO₂ from interface 2, Si(001) under SiO₂", "stack": "SiO₂ on Si(001)", "series": ["XPS lines: the O vacancy in a stack of SiO₂ on Si(001), by its depth at interface 2, Si(001) under SiO₂"], "model": "The clean cell has 258 atoms and is 12.2 × 12.2 Å in the plane. It repeats 18 Å of Si and 12 Å of amorphous SiO₂, with no vacuum. In the plane the Si has r²SCAN's lattice constant (a = 5.444 Å). The film is one small, fully bonded network of about 2.3 g/cm³, which stands in for the glass. The channel's atoms with one, two and three bonds to O number 2, 6 and 2 at interface 1, and 4, 5 and 2 at interface 2. The cell is one of 48 networks that were annealed by switching bonds under a model of springs, with six H atoms on chosen sorts of site. The learned potential PET-MAD relaxed the lowest, and r²SCAN chose among eight for a low energy, a clean gap, a small field in the channel and a usual density. The cell was aged until 47 anneals and pushes with PET-MAD proposed nothing that r²SCAN put 0.01 eV lower. r²SCAN then relaxed its atoms and its period. A real interface has many local structures, and this is only one.", "method": "XPS binding energies by ΔSCF in VASP 6.6.1, with plane waves to 420 eV and PAW potentials, in the screened hybrid HSE06, the meta-GGA r²SCAN and the GGA PBEsol, each self-consistent. A binding energy is the total energy with one core electron taken from one atom, less the ground state's, with the atoms held. The valence electrons relax about the hole. The hole is spherical and has no spin, and the other core electrons are frozen, so there are no multiplets, spin–orbit splittings, satellites or widths. The structures were relaxed beforehand in our DFT code's HSE06. The runs have the one k-point (¼, ¼, ¼). The electron leaves the cell, and the hole's periodic images are removed by this study's own solution of Komsa and Pasquarello's model, with the layers' calculated optical permittivities. That leaves a lone hole at its nearest interface, with the thick layer on each side going on for ever, and with any layer of under 8.5 Å between them as it is. No layer has free carriers. The defect has the lowest form that a search found near its site, from starts that were built by rule or proposed by learned potentials. It's named as it was built, and its bonds show what it became. Only a few of the added and near atoms have a hole. Most near ones were picked for a bond to an added atom or for the largest change of their potential in our DFT code, so they aren't typical. Each charge has the spin that a search for lower electronic states found in our DFT code, and keeps it with the hole. Of the charges that stayed at the defect, those given are up to three that HSE06 has lowest as the Fermi level crosses the gap of Si, with the one at its top, and the neutral one of a bare O vacancy. None under −4 was tried, and those over +4 only for some impurities and added protons. The defect's own images are removed by that model too, with static permittivities, and its cell is lined up with the clean stack at the far atoms. The PAW files are H, O and Si_GW. VASP's warning from BRMIX comes once, as a charged cell's run starts from neutral atoms' densities, and is harmless there. Where mixing didn't settle, a run went on by direct minimisation, and any error from FEXCP is that first try's.", "known_errors": "Against measurements, this study's HSE06 values (r²SCAN's at metals) were off on average by 0.32 eV (28.4%) in 55 shifts of atoms at interfaces or defects (with the right sign in 50 of the 51 of 0.3 eV or more), 0.33 eV (12.1%) in 16 shifts between layers (with the right sign in 16 of the 16 of 0.3 eV or more) and 0.42 eV (42% of a typical shift of 1 eV) in 38 lines counted from another element's or from a metal's Fermi level. Our marks are 25% with nine right signs in ten for each of the first two groups, and 0.5 eV for the third. By those, the first misses. Without GeO₂'s values, whose miss led us to change Ge's PAW file, the first group was 0.29 eV (26.6%) off, and the first misses. 49 more measured values have no calculated one. A measured peak's assignment to a bonding is itself often inferred, and some were measured on another shell, as Ga's and Ge's 3d. Of the shifts in the first two groups, Si's 36 were 0.20 eV (10.8%) off; O's 12 were 0.50 eV (32.1%) off. As a test of the frozen core, HSE06's shifts between gas molecules were set against all-electron ΔSCF in PySCF: Si 2p was, on average over 5 shifts, 0.26 eV (12%) too large; O 1s was, on average over 15 shifts, 0.02 eV (1%) off. In r²SCAN, a cell of twice the area moved six shifts in three clean stacks by up to 0.04 eV (4% of a shift of 1 eV), and a 4 × 4 mesh of k-points by up to 0.01. A shift between two layers includes this model's interface dipole. Its error can only be judged from the band offsets, which have the functional's own error too. In our DFT code's HSE06 its barrier for holes from Si into amorphous SiO₂, as a mean over its interfaces, is 0.74 eV (17%) under the median of 4 laboratories' measurements. Over this study's defects the size checks average 0.02, 0.03 and 0.07 eV at charges 0, ±1 and ±2 (about 9, 3 and 6% of the initial-state changes), though far-reaching forms have none. At ±3 and ±4, where few have one, the correction for the defect's images averages 0.4 eV (25%). No higher charge has one, so those are the least sure. ", "conventions": "A shift is positive where the binding energy is higher, and counts from a layer's mean line in the clean stack: Si 2p from that of the Si and O 1s from that of the amorphous SiO₂. A mean line is that of the layer's regular inner atoms, with their mean initial state and the mean screening of up to three of them. A shift's initial-state part is that of the core's Kohn–Sham level in the ground state, and its final-state part is the rest, which comes from how the hole is screened. Each binding energy is calculated as a difference from the same line in a gas, and put on an absolute scale by the measured Si 2p at 107.3 eV in SiH₄ (as given in Ozaki, arXiv:1607.05544, 2016) and O 1s at 539.9 eV in H₂O (as given in Huang, J. Chem. Theory Comput., 20, 7990, 2024). A shift uses no measured value. The valence edge of Si is its bulk's, at the layer's middle in the clean stack, in each functional's own bands, and a crystal's includes spin–orbit coupling. Its distance from this cell's last filled level is our DFT code's, with r²SCAN's for PBEsol. A measurement from the Fermi level is higher by that level's height over the edge. An IAO charge is an atom's charge in our DFT code's intrinsic atomic orbitals, in HSE06, without the hole. Atoms keep their numbers in the clean stack. A depth counts from the plane that divides two layers, which an interface's own atoms can lie on either side of. Both interfaces are Si(001) under SiO₂. Added atoms follow the last. A change is an atom's binding energy with the defect, less its own in the clean stack. Places in Å count from the defect's centre, with z across the layers. A size check is what a cell of twice the area, relaxed again, would add to a line's initial-state part, going by the potential at that atom in our DFT code's HSE06. The values don't include it.", "mean_lines_of_the_clean_stack": [{"line": "Si 2p", "layer": "Si", "inner_atoms": 90, "of_which_a_hole_counts_in_the_mean": 1, "shift_eV": "the zero", "Si 2p binding energy from the valence edge of Si, eV": {"HSE06": 99.15, "r²SCAN": 99.29, "PBEsol": 99.62}, "standard_deviation_of_their_initial_state_shifts_in_PBEsol_eV": 0.07, "slope_of_the_layer's_initial_state_shifts_along_z_in_PBEsol_eV_per_nm": 0.03, "part of the line that is screening by the other layers, in the continuum model, eV": 0.02}, {"line": "Si 2p", "layer": "amorphous SiO₂", "inner_atoms": 23, "of_which_a_hole_counts_in_the_mean": 3, "shift_eV": {"HSE06": 4.09, "r²SCAN": 4.21, "PBEsol": 3.82}, "Si 2p binding energy from the valence edge of Si, eV": {"HSE06": 103.24, "r²SCAN": 103.5, "PBEsol": 103.43}, "standard_deviation_of_their_initial_state_shifts_in_PBEsol_eV": 0.13, "slope_of_the_layer's_initial_state_shifts_along_z_in_PBEsol_eV_per_nm": 0.11, "part of the line that is screening by the other layers, in the continuum model, eV": -0.22}, {"line": "O 1s", "layer": "amorphous SiO₂", "inner_atoms": 42, "of_which_a_hole_counts_in_the_mean": 3, "shift_eV": "the zero", "O 1s binding energy from the valence edge of Si, eV": {"HSE06": 532.3, "r²SCAN": 532.63, "PBEsol": 532.79}, "standard_deviation_of_their_initial_state_shifts_in_PBEsol_eV": 0.1, "slope_of_the_layer's_initial_state_shifts_along_z_in_PBEsol_eV_per_nm": 0.11, "part of the line that is screening by the other layers, in the continuum model, eV": -0.22}], "the_same_atoms_in_the_clean_stack": [{"atom": "Si160", "place": "2.6 Å into the amorphous SiO₂ from interface 2", "bonds_angstrom": {"O228": 1.597, "O205": 1.606, "O235": 1.615, "O191": 1.616}, "iao_charge": 1.84, "Si 2p shift, eV": {"HSE06": 3.77, "r²SCAN": 3.89, "PBEsol": 3.51}, "parts_of_PBEsol's_shift_eV": {"initial_state": 1.36, "final_state": 2.15}}, {"atom": "Si175", "place": "5.2 Å into the amorphous SiO₂ from interface 2", "bonds_angstrom": {"O228": 1.596, "O186": 1.607, "O246": 1.611, "O244": 1.613}, "iao_charge": 1.84, "Si 2p shift, eV": {"HSE06": 4.01, "r²SCAN": 4.12, "PBEsol": 3.74}, "parts_of_PBEsol's_shift_eV": {"initial_state": 1.35, "final_state": 2.39}}, {"atom": "O187", "place": "2.6 Å into the amorphous SiO₂ from interface 2", "bonds_angstrom": {"Si174": 1.608, "Si161": 1.609}, "bond_angles_degrees": [147], "iao_charge": -0.92, "O 1s shift, eV": {"HSE06": -0.26, "r²SCAN": -0.26, "PBEsol": -0.26}, "parts_of_PBEsol's_shift_eV": {"initial_state": -0.02, "final_state": -0.24}}], "with_the_defect": [{"charge": "0", "net_spin_moment_mu_B": 0, "Fermi levels at which our DFT code's HSE06 has it lowest of the charges that stayed at the defect, in eV over the valence edge of Si where that layer comes nearest, in a gap of 1.13 eV": [0.0, 1.13], "place": "3.9 Å into the amorphous SiO₂ from interface 2", "new_bonds_angstrom": {"Si160–Si175": 2.48}, "atoms_with_a_hole": [{"atom": "Si160", "which": "1.2 Å from the defect's centre", "place": "2.9 Å into the amorphous SiO₂ from interface 2", "bonds_angstrom": {"O205": 1.617, "O191": 1.635, "O235": 1.641, "Si175": 2.48}, "iao_charge": 1.4, "Si 2p shift, eV": {"HSE06": 3.34, "r²SCAN": 3.39, "PBEsol": 3.1}, "parts_of_PBEsol's_shift_eV": {"initial_state": 1.4, "final_state": 1.7}, "change_eV": {"HSE06": -0.44, "r²SCAN": -0.49, "PBEsol": -0.41}, "parts_of_PBEsol's_change_eV": {"initial_state": 0.04, "final_state": -0.45}, "size_check_eV": 0.01}, {"atom": "Si175", "which": "1.2 Å from the defect's centre", "place": "4.9 Å into the amorphous SiO₂ from interface 2", "bonds_angstrom": {"O246": 1.624, "O186": 1.631, "O244": 1.633, "Si160": 2.48}, "iao_charge": 1.39, "Si 2p shift, eV": {"HSE06": 3.42, "r²SCAN": 3.47, "PBEsol": 3.17}, "parts_of_PBEsol's_shift_eV": {"initial_state": 1.36, "final_state": 1.81}, "change_eV": {"HSE06": -0.59, "r²SCAN": -0.65, "PBEsol": -0.57}, "parts_of_PBEsol's_change_eV": {"initial_state": 0.01, "final_state": -0.58}, "size_check_eV": 0.02}, {"atom": "O187", "which": "3.9 Å from the defect's centre", "place": "2.6 Å into the amorphous SiO₂ from interface 2", "bonds_angstrom": {"Si174": 1.6, "Si161": 1.6}, "bond_angles_degrees": [152], "iao_charge": -0.93, "O 1s shift, eV": {"HSE06": -0.35, "r²SCAN": -0.36, "PBEsol": -0.35}, "parts_of_PBEsol's_shift_eV": {"initial_state": -0.13, "final_state": -0.22}, "change_eV": {"HSE06": -0.1, "r²SCAN": -0.1, "PBEsol": -0.09}, "parts_of_PBEsol's_change_eV": {"initial_state": -0.12, "final_state": 0.03}, "size_check_eV": 0.01}], "near_atoms_angstrom": {"Si160": [-0.58, -0.39, 1.02], "Si175": [0.6, 0.38, -1.02], "O191": [-1.46, -1.72, 0.68], "O205": [-1.58, 0.72, 1.63], "O244": [0.97, 1.97, -0.95], "O246": [2.04, -0.34, -1.22], "O186": [-0.17, 0.03, -2.41], "O235": [0.35, -0.83, 2.3], "Si168": [3.26, -0.54, -0.21], "O179": [0.53, -3.27, 0.15], "Si170": [-0.99, -3.28, 0.67], "O233": [3.37, 0.79, 0.75], "O224": [2.91, -1.99, 0.45], "Si174": [-1.71, 2.11, 2.45], "O187": [-1.63, 3.24, 1.32], "Si154": [2.13, -3.33, -0.07], "Si146": [1.85, 2.94, -1.92]}, "PBEsol's initial-state changes of the near atoms' lines, with no hole, eV": {"Si160 2p": 0.04, "Si175 2p": 0.01, "O191 1s": 0.07, "O205 1s": 0.01, "O244 1s": 0.11, "O246 1s": 0.04, "O186 1s": 0.04, "O235 1s": 0.11, "Si168 2p": 0.02, "O179 1s": 0.0, "Si170 2p": 0.08, "O233 1s": 0.04, "O224 1s": -0.01, "Si174 2p": -0.01, "O187 1s": -0.12, "Si154 2p": -0.03, "Si146 2p": 0.08}}], "agreement_of_the_functionals_on_the_changes": {"margin": 0.1, "all methods": {"on_each_atom's_sign": {"agree": 2, "disagree": 0, "too_close_to_tell": 1}, "on_each_pair's_order": {"agree": 3, "disagree": 0}}, "r²SCAN against HSE06": {"on_each_atom's_sign": {"agree": 2, "disagree": 0, "too_close_to_tell": 1}, "on_each_pair's_order": {"agree": 3, "disagree": 0}, "mean_difference": -0.0367, "mean_absolute_difference_as_percent_of_the_mean_size": 9.7, "mean_absolute_difference_in_changes_between_atoms_as_percent_of_their_mean_size": 12.2}, "PBEsol against HSE06": {"on_each_atom's_sign": {"agree": 2, "disagree": 0, "too_close_to_tell": 1}, "on_each_pair's_order": {"agree": 3, "disagree": 0}, "mean_difference": 0.02, "mean_absolute_difference_as_percent_of_the_mean_size": 5.3, "mean_absolute_difference_in_changes_between_atoms_as_percent_of_their_mean_size": 4.1}}, "median minutes for one hole on 32 CPUs, with each functional starting from the last one's orbitals": {"PBEsol": 4.8, "r²SCAN": 5.7, "HSE06": 20.5}, "run_times": ["single points of the ground state in VASP, in PBEsol, then r²SCAN, then HSE06, 2 runs (257 to 258 atoms): 2,171 to 2,707 s each on 32 vCPUs (AMD EPYC, Intel Xeon).", "single points with a core hole in VASP, in PBEsol, then r²SCAN, then HSE06, 13 runs (257 to 258 atoms): 1,516 to 2,900 s each on 32 vCPUs (AMD EPYC, Intel Xeon)."]}